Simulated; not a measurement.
{"formula": "Ag2Al2Te3Se", "space_group": "C2", "property": "lattice thermal conductivity", "of": {"temperature_K": 600}, "method": {"name": "the phonons' Boltzmann equation with three-phonon, four-phonon and isotope scattering, and wave-like tunnelling between branches, on forces from r²SCAN+rVV10", "program": "The DFT code, phono3py 4.13 and FourPhonon 1.3, with our own scripts for the force constants", "known_error": "In our tests near 300 K, some in PBEsol, crystals that were too anharmonic for this method or had imaginary modes came out at 0.3 to 4 times the measured value."}, "notes": ["Te and Se are ordered here on sites with like surroundings, over which a real sample may mix them at random. The conductivity is the ordered model's. Scattering by disorder is left out, so the disordered alloy's may be several times lower, above all where it mixes unlike masses.", "An element's sites are numbered in the order in which the structure lists them.", "Wavevectors q are in the reciprocal axes of the conventional cell.", "The values leave out spin–orbit coupling.", "The remaining notes are on the crystal's structure and ground state.", "r²SCAN+rVV10 puts Cu's and Ag's filled d levels too high, so such a compound's gap is typically 0.6 to 1.1 eV too narrow, and can close.", "With spin–orbit coupling a gap in r²SCAN+rVV10 is usually too narrow, so it needn't be nearer the real one than the gap without."], "caution": "Some of these results are doubtful; see the notes after them.", "structure": {"cell": {"a": 13.175, "b": 6.289, "c": 6.218, "beta": 117.11}, "sites": [["Ag", "4c", 0.1188, 0, 0.8582], ["Al", "4c", 0.1205, 0.4774, 0.3822], ["Te", "2a", 0, 0.7102, 0], ["Te", "4c", 0.25, 0.7346, 0.7307], ["Se", "2b", 0, 0.27, 0.5]], "relaxed_in": "r²SCAN+rVV10", "starting_structure": "a calculated one from the Open Quantum Materials Database"}, "values": {"conductivity_W_per_m_K": null}, "ground_state": {"method": "r²SCAN+rVV10", "program": "dft", "energy_above_hull_meV_per_atom": 15, "magnetic_order": "none"}, "notes_on_the_results": {"notes": ["The conductivity isn't settled, since in displacements as large as thermal motion's at 600 K the cubic forces are 30.6% of the harmonic ones, and we trust force constants of the lattice at rest only up to 30%. The fitted force constants give no imaginary phonon.", "Its phonons' widths are on average 8.7% of their frequencies, where we trust this perturbation theory only up to 8%. Without four-phonon scattering, whose calculated rates are unsure once they are so high, the mean width would be 5.4%. The solution itself came to 0.54 W/(m K), as a mean over directions. That and the figures below may be far off, and count as no values. In our tests, crystals that were too anharmonic mostly came out at 0.4 to 0.9 times their measured conductivities, but CuI at 4 times. The force constants were fitted to the forces in 178 randomly displaced supercells, with Born charges found by perturbation theory with r²SCAN.", "By direction, the solution came to 0.54 W/(m K) along a, 0.54 along b and 0.58 along c, and its principal values are 0.48, 0.54 and 0.59. The lowest lies 20° from the normal to b and c.", "The heat capacity is 1.42 MJ/(m³ K). In displacements as large as classical thermal motion's, the cubic forces are 31% of the harmonic ones. The strongest bonds set that figure, which says little of a loosely held atom. Over all the modes, most of which carry little heat, the phonons' widths are on average 8.7% of their frequencies, and would be 5.4% without four-phonon scattering. Four-phonon collisions make 38% of the scattering of those that carry the heat.", "Half of the heat is carried by phonons below 21 cm⁻¹, and nine tenths below 92, in a spectrum that reaches 355 and whose widest gap runs from 166 to 288. Half is carried by free paths of over 11 nm, in modes that hold 0.54% of the heat capacity. Half is carried by phonons that are faster than 1.6 km/s, and half by those that live longer than 7.5 ps. These medians follow whichever modes still carry the heat, so more scattering can raise them.", "By frequency, in steps of 20 cm⁻¹ from zero, the shares of the heat are 46, 24, 12, 4, 6, 2 and 1%, with 4% above 140. By branch, counted from the lowest at each wavevector, the first 6 carry 31, 25, 9, 4, 9 and 3%, and the other 18 together 18%.", "These are the 8 modes with the largest shares of the heat on this mesh of 1,430 wavevectors, each with its number of equivalent wavevectors, its frequency, speed and lifetime, and their joint share: branch 1 at q = (0, 0, 1/13), ×2, 7 cm⁻¹, 1.9 km/s, 85 ps, 3.4%; branch 2 at q = (0, 1/11, 1/13), ×4, 13 cm⁻¹, 2.3 km/s, 33 ps, 3.3%; branch 2 at q = (0, 1/11, 0), ×2, 10 cm⁻¹, 2.0 km/s, 63 ps, 2.9%; branch 1 at q = (1/5, 0, −1/13), ×2, 7 cm⁻¹, 1.6 km/s, 93 ps, 2.9%; branch 1 at q = (0, 1/11, 1/13), ×4, 10 cm⁻¹, 1.5 km/s, 53 ps, 2.3%; branch 2 at q = (0, 0, 1/13), ×2, 9 cm⁻¹, 2.0 km/s, 53 ps, 2.2%; branch 3 at q = (1/5, 0, 0), ×2, 19 cm⁻¹, 3.2 km/s, 18 ps, 2.2%; branch 1 at q = (1/5, 1/11, 0), ×4, 10 cm⁻¹, 1.4 km/s, 55 ps, 2.0%. The modes nearest Γ also stand for the longer waves that the mesh misses, so their shares, and those of the lowest frequencies, depend on the mesh. The four-phonon rates are sampled at random, so the lifetime and share of a mode that is scattered mostly that way can be far off.", "It would be 57% higher without four-phonon scattering, the same with one isotope of each element, and 1% lower by relaxation times, which treat every collision as resisting the flow. Tunnelling between modes gives 26% of it, or 0.14 W/(m K), which is left out of the shares of the heat above. Our own correction for the longest sound waves, which phono3py's mesh samples poorly, gives 11% of the conductivity. In grains of 100 nm, whose walls scatter every phonon, it is 0.45 W/(m K), or 83% as much. Of the heat in those grains, tunnelling aside, half is carried below 29 cm⁻¹ and nine tenths below 99, and the lowest three branches carry 57%. With the bulk crystal's tunnelling, the conductivity within such a grain is 0.45 W/(m K) along a, 0.46 along b and 0.47 along c. Tunnelling isn't calculated again for the mean values without four-phonon scattering, with one isotope of each element and in grains, but is held at 0.14 W/(m K).", "By the fitted force constants, the lowest optical mode at Γ is 27 cm⁻¹, with 57% of its kinetic energy on Ag and 35% on Te (25% on Te2); and the lowest mode of the waves that double the cell, at the zone-boundary point q = (1, 0, 0), is 25 cm⁻¹, with 60% of its kinetic energy on Ag and 32% on Te (17% on Te2 and 15% on Te1). Under 40 cm⁻¹ the fit can be off by tens of cm⁻¹, and can hide a weak instability.", "At 600 K its phonons are strongly damped. Heat then also shifts their frequencies, which is left out, and can change the value by a third or more.", "A separate calculation of its harmonic spectrum, by frozen waves, found no imaginary mode at its own wavevectors."]}, "run_times": {"this_property": ["Drawing of randomly displaced supercells: 1 s on 4 vCPUs (AMD EPYC).", "r²SCAN+rVV10 single point, 158 runs: from 8 s (32 atoms, 9 k-points) to 25 s (40 atoms, 16 k-points) on 16 vCPUs, summing to 36 min.", "r²SCAN+rVV10 single point, 24 runs (24 atoms, 9 k-points): 17 to 30 s each on 4 vCPUs (AMD EPYC), summing to 10 min.", "r²SCAN DFPT permittivity and Born charges with their ground state (8 atoms, 72 k-points, 6×6×6 k-mesh for the density and further k-points of its own for the field's response): 59 s on 16 vCPUs (AMD EPYC).", "phono3py and FourPhonon, phonon Boltzmann transport with three-phonon scattering and randomly sampled four-phonon processes, after a fit of force constants to given forces (8 atoms, 1,430 three-phonon q-points): 6.3 min on 16 vCPUs (AMD EPYC).", "Together these used 12 vCPU-hours."]}}